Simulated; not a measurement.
{"formula": "BaTl2", "space_group": "P6_3/mmc", "property": "phonon-limited electrical resistivity", "method": {"name": "An attempt at harmonic phonons and their coupling to the electrons by linear response in PBEsol, with spin–orbit coupling, and then at the Boltzmann equation, whose result our own script scales to the converged plasma energy", "program": "dft"}, "notes": ["The second relaxation has no spin–orbit coupling.", "It's in PBEsol since we don't run r²SCAN's linear response with spin–orbit coupling."], "caution": "Some of these results are doubtful; see the notes after them.", "structure": {"cell": {"a": 5.288, "c": 8.579}, "sites": [["Ba", "2b", 0, 0, 0.25], ["Tl", "4f", "1/3", "2/3", 0.0463]], "relaxed_in": "r²SCAN", "starting_structure": "a calculated one from the Materials Project"}, "values": {"resistivity_300K_microohm_cm": null}, "ground_state": {"method": "r²SCAN", "program": "dft", "energy_above_hull_meV_per_atom": 0, "magnetic_order": "none"}, "notes_on_the_results": {"notes": ["No value is given. It is a semimetal or a poor metal, with a plasma energy of 1.2 eV in PBEsol, whose few carriers depend too much on the functional and the mesh.", "The run's numbers follow all the same. They may be far off.", "The DFT code relaxed the crystal again in PBEsol, where its volume is 4.7% smaller. Linear response gave its harmonic phonons and their coupling to the electrons, with spin–orbit coupling, on a mesh that stands for a supercell 16 Å wide. The electrons' smearing of 0.4 eV, with which the phonons were calculated, can hide a weak charge-density wave. For the sums over the Fermi surface, the phonons and their coupling were interpolated onto a much denser mesh.", "By the Boltzmann equation, phonons give a perfect crystal 75.1 μΩ cm at 300 K, as the inverse of its mean conductivity. It is 64.0 in the plane of a and b, and 115 along c.", "Carriers, in PBEsol: a plasma energy of 1.23 eV, 0.11 states per eV per atom at the Fermi level, and a root mean square speed of 0.41 × 10⁶ m/s. The plasma energy is a root mean square over directions. It is 1.36 in the plane of a and b, and 0.942 along c.", "Scattering: λ = 0.11, and λ_tr = 0.11 with each collision counted by how much it turns the current. Half of λ_tr comes from phonons under 7.2 meV. The lifetime, by Drude's formula, is 42.9 fs.", "In μΩ cm, the resistivity is 1207 λ_tr over the square of the plasma energy in eV, times 0.99 for how fully 300 K excites the phonons, and times 0.89 for the rest: the current favours the states that scatter least, and the bands change within kT of the Fermi level. With only the temperature and the phonons' excitation changed, as in Ziman's formula, it rises by 0.338% per K at 300 K, and falls to 17.4 μΩ cm at 77 K, where that formula errs high. Half of the resistivity at 77 K comes from phonons under 7.0 meV.", "The mean free path, weighted by the current, is 21.1 nm. A square wire 8 nm wide along the best of three directions at right angles would have 179 μΩ cm, if its walls scatter every electron diffusely. Wires in other directions may differ: in our two tests on cubic metals, they gave up to 7% more in NiAl, and about twice as much in ReO₃.", "By Drude's formula, the resistivity is scaled from the plasma energy on the Fermi surface's mesh to the converged one. The mean free path isn't scaled, and its change with the mesh isn't given. With an eighth of the points on the mesh for the Fermi surface, the resistivity comes out 2% higher, and the wire's differs by under 1%. The density of states on the mesh for the Fermi surface is 4% above the converged one, so λ is probably about as much too high. The figure that is given for the states at the Fermi level is the converged one, and not the mesh's. The phonons' own mesh wasn't refined. At q = (0.5, 0, 0) and q = (0.5, 0, 0.5) in the reciprocal axes of the cell that is given, where a distortion would double the primitive cell, the phonons are merely interpolated, so an instability there could be missed.", "The remaining notes are on the crystal's structure and ground state.", "Spin–orbit coupling takes the ground state's density of states at the Fermi level from 0.12 to 0.09 per eV per atom."], "on_the_method": {"known_error": "In our tests on 16 heavy metals it gave 0.6 to 1.3 times the measured resistivities, and typically 0.85 times. Those runs had passed the checks that this one failed."}}, "run_times": {"this_property": ["PBEsol single point, 2 runs (6 atoms): 4 s (75 k-points) and 13 s (600 k-points) on 4 vCPUs (Intel Xeon).", "PBEsol relaxation (6 atoms, 245 k-points, 6 steps): 21 s on 4 vCPUs (Intel Xeon).", "PBEsol+SOC DFPT electron–phonon coupling with its ground state, Boltzmann resistivity and Eliashberg equations (6 atoms, 144 k-points, 18-point q-mesh, 3,888-point fine k- and q-mesh): 35 min on 60 vCPUs (Intel Xeon).", "Together these used 35 vCPU-hours."]}}